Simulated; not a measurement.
{"what": "Decomposition of cyclo[C(CH2)CHCHCHCH] in the gas", "formula": "C6H6", "about": "The first step by which one uncharged molecule falls into two, in the gas, which competes with atomic layer deposition. Routes of several steps, chains of radicals, reactions between molecules and those on surfaces weren't searched, and any of them can be far faster. The molecule is a precursor, a co-reactant or a possible by-product of a cycle that deposits a conductor, and may never have been made. Formulas show which atoms are joined, and no multiple bonds.", "method": {"program": "The DFT code, in Gaussian basis sets, with all electrons and scalar relativity (X2C), but for the values that are marked as in plane waves.", "search": "The learned potential OrbMol-v2 searched each species' shapes, conformers and spins. It also ranked the breaking of every bond outside a ring, and the usual eliminations, in which an atom or group moves through a ring of up to six to another that then leaves. It sought the saddles of up to six with low products. DFT followed the loss of each ligand from a metal, and what the potential found likeliest of the rest. Retro-ene steps, those that break two bonds of a ring, and most within one alkyl group weren't searched.", "structures": "The lowest few forms of each low spin, and the saddles, were relaxed in PBE0-D3(BJ), which also gave the harmonic vibrations. That used x2c-TZVPPall on C and H, and the energies' basis on other atoms.", "energies": "Single points on those structures, each with a search for lower electronic states, in x2c-TZVPPall (quadruple zeta from K on) with added diffuse functions, and with no counterpoise correction. Open shells are unrestricted, and so is a singlet where that lowers it. Each species has the spin that is lowest in ωB97M-V, which is the main method, and a saddle has the molecule's. ωB97M(2) is a double hybrid, which can fail badly for a partly filled d shell.", "CCSD(T)": "On restricted Hartree–Fock orbitals, in x2c-TZVPPall, plus MP2's change on going to x2c-QZVPPall with added diffuse functions. Hf to Hg instead have cc-pwCVTZ-PP and cc-pwCVQZ-PP, with core potentials. The valence is correlated, with any shells just under it. It isn't extrapolated to a complete basis.", "plane_waves": "Four functionals that are used on metals' surfaces are shown for comparison, and enter no rate. They are PAW single points on the same structures and spins, with 10 Å or more between periodic images, and cutoffs centred on 510 or 570 eV. RPBE has no dispersion, and optB88-vdW is close kin to rev-vdW-DF2, so their agreement shows little.", "thermal_terms": "An ideal gas of rigid rotors with unscaled harmonic vibrations, in one conformer. The entropy of modes under about 100 cm⁻¹ is damped by Grimme's formula. All the methods share these terms, and the spin–orbit shift.", "charges_and_bond_orders": "Intrinsic charges come from the DFT code's own form of intrinsic atomic orbitals, and bond orders are Wiberg–Mayer indices in similar orbitals.", "rates": "A channel with a saddle has transition-state theory's rate, with no tunnelling. One without is a rough ceiling, as no path was calculated: the equilibrium constant, times the rate at which its products would rejoin at every collision of hard spheres 5 Å across. That ceiling and kT/h cap every channel. A barrier to rejoining, a change of spin or the need to line up can make the real rate lower by powers of ten. Each is then slowed to 100 Pa of N2 by Lindemann and Hinshelwood's formula, with strong collisions and harmonic states. They're forward rates alone, and an error of 10 kJ/mol changes one 8-fold at 300 °C. The shared entropies' error can be tenfold too, and isn't in the spread."}, "check_against_measurements": "On 36 measured main-group bond enthalpies (nearly all to H, halogens or alkyls, and none of them to Ga or In), ωB97M-V is off by a mean of 10 kJ/mol (3.1%), and passes the marks that were set beforehand. Against 5 measured rates of silanes' and aluminium alkyls' eliminations at high pressure, the rates were off by a mean factor of 18.1 in ωB97M-V, 19.8 in PBE0-D3(BJ) and 86.0 in r²SCAN-D4. As free-energy barriers, in ωB97M-V, 8 differences between them of over 0.2 eV (0.68 on average) were 29% off, and 100% had the right sign. So ωB97M-V missed our pass mark (tenfold, with differences under 50% off and 85% right in sign). No transition metal's rate was checked, nor the slowing at low pressure.", "searched": {"starts_of_the_molecule": 24, "channels_ranked_by_the_learned_potential": 6, "saddles_sought": 0, "saddles_that_it_found": 0}, "doubts": ["A molecule with a ring or a multiple bond often falls apart fastest by a shift of hydrogen, a retro-ene step or its ring's opening, which the total lacks."], "channels": [{"reaction": "cyclo[C(CH2)CHCHCHCH] → cyclo[C(CH)CHCHCHCH] + H", "how": "a covalent bond breaks", "products_less_the_molecule": {"enthalpy_at_298_K_kJ_per_mol": {"ωB97M-V": 469.9, "PBE0-D3(BJ)": 455.2, "r²SCAN-D4": 447.6, "ωB97M(2)": 471.6, "CCSD(T)": 467.7}, "agreement": "They agree on its sign, and span 24 kJ/mol, or 5% of ωB97M-V's.", "the_same_in_plane_waves": {"rev-vdW-DF2": 463.7, "r²SCAN+rVV10": 447.4, "optB88-vdW": 459.6, "RPBE": 440.4}, "PBE0-D3(BJ)_entropy_at_298_K_and_1_bar_J_per_mol_K": 126}, "ceiling_on_the_forward_rate_at_300_°C": {"log10_per_s_in_100_Pa_of_N2": {"ωB97M-V": -25.6, "PBE0-D3(BJ)": -24.2, "r²SCAN-D4": -23.5, "ωB97M(2)": -25.7, "CCSD(T)": -25.3}, "in_ωB97M-V": {"at_high_pressure": {"log10_per_s": -25.6, "Arrhenius_energy_kJ_per_mol": 472, "log10_of_the_prefactor_per_s": 17.5}, "log10_of_the_share_of_10_Pa_of_this_reactant_that_this_step_alone_would_split_at_equilibrium": -16.0}}}, {"reaction": "cyclo[C(CH2)CHCHCHCH] → cyclo[C(CH2)CHCCHCH] + H", "how": "a covalent bond breaks", "products_less_the_molecule": {"enthalpy_at_298_K_kJ_per_mol": {"ωB97M-V": 489.1, "PBE0-D3(BJ)": 472.5, "r²SCAN-D4": 464.2, "ωB97M(2)": 489.8, "CCSD(T)": 484.6}, "agreement": "They agree on its sign, and span 26 kJ/mol, or 5% of ωB97M-V's.", "the_same_in_plane_waves": {"rev-vdW-DF2": 481.0, "r²SCAN+rVV10": 463.8, "optB88-vdW": 477.1, "RPBE": 457.2}, "PBE0-D3(BJ)_entropy_at_298_K_and_1_bar_J_per_mol_K": 125}, "ceiling_on_the_forward_rate_at_300_°C": {"log10_per_s_in_100_Pa_of_N2": {"ωB97M-V": -27.3, "PBE0-D3(BJ)": -25.8, "r²SCAN-D4": -25.1, "ωB97M(2)": -27.4, "CCSD(T)": -26.9}, "in_ωB97M-V": {"at_high_pressure": {"log10_per_s": -27.3, "Arrhenius_energy_kJ_per_mol": 491, "log10_of_the_prefactor_per_s": 17.4}, "log10_of_the_share_of_10_Pa_of_this_reactant_that_this_step_alone_would_split_at_equilibrium": -16.9}}}], "these_channels_together": {"conditions": "10 Pa of the vapour in 100 Pa of N2. In ωB97M-V at 300 °C the fastest is cyclo[C(CH2)CHCHCHCH] → cyclo[C(CH)CHCHCHCH] + H, which has only a ceiling. It's for single molecules, with no oligomer counted.", "fastest_of_them_at_300_°C": "the same in every method", "log10_of_the_ceiling_on_the_forward_rate_per_s": {"100 °C": {"ωB97M-V": -48.6, "PBE0-D3(BJ)": -46.5, "r²SCAN-D4": -45.4, "ωB97M(2)": -48.8, "CCSD(T)": -48.2}, "200 °C": {"ωB97M-V": -34.6, "PBE0-D3(BJ)": -33.0, "r²SCAN-D4": -32.2, "ωB97M(2)": -34.8, "CCSD(T)": -34.4}, "300 °C": {"ωB97M-V": -25.5, "PBE0-D3(BJ)": -24.2, "r²SCAN-D4": -23.5, "ωB97M(2)": -25.7, "CCSD(T)": -25.3}, "400 °C": {"ωB97M-V": -19.1, "PBE0-D3(BJ)": -18.0, "r²SCAN-D4": -17.4, "ωB97M(2)": -19.3, "CCSD(T)": -19.0}}, "spread_across_methods_in_powers_of_ten": {"100 °C": 3.4, "200 °C": 2.6, "300 °C": 2.2, "400 °C": 1.9}, "°C_at_which_the_ceiling_on_the_forward_rate_reaches_0.01_per_s": {"ωB97M-V": "over 800", "PBE0-D3(BJ)": "over 800", "r²SCAN-D4": "over 800", "ωB97M(2)": "over 800", "CCSD(T)": "over 800"}, "°C_at_which_cyclo[C(CH2)CHCHCHCH] → cyclo[C(CH)CHCHCHCH] + H_alone_would_split_1%_of_10_Pa_of_its_reactant_at_equilibrium": {"ωB97M-V": "over 800", "PBE0-D3(BJ)": "over 800", "r²SCAN-D4": "over 800", "ωB97M(2)": "over 800", "CCSD(T)": "over 800"}}, "species": [{"species": "cyclo[C(CH2)CHCHCHCH]", "spin_in_ωB97M-V": "singlet", "in_PBE0-D3(BJ)": {"bond_lengths_Å": {"C–H": [1.08], "C–C": [1.34, 1.35, 1.47]}, "dipole_moment_D": 0.6, "highest_filled_level_eV": -6.39, "orbital_gap_eV": 4.45, "zero_point_energy_kJ_per_mol": 258.3, "entropy_at_298_K_J_per_mol_K": 292, "atoms_Å": "C 0.000 0.000 0.000; H 0.631 -0.708 0.524; H 0.177 0.136 -1.060; C -0.958 0.679 0.636; C -1.875 1.660 0.051; H -1.878 1.952 -0.988; C -2.681 2.106 1.033; H -3.470 2.838 0.933; C -2.323 1.437 2.288; H -2.811 1.609 3.237; C -1.302 0.590 2.058; H -0.804 -0.052 2.769"}}, {"species": "cyclo[C(CH)CHCHCHCH]", "spin_in_ωB97M-V": "doublet", "in_PBE0-D3(BJ)": {"bond_lengths_Å": {"C–H": [1.08], "C–C": [1.32, 1.35, 1.46, 1.47, 1.48]}, "atoms_Å": "C 0.000 0.000 0.000; H 0.245 1.050 -0.060; C -0.736 -0.783 0.761; C -0.914 -2.234 0.636; H -0.442 -2.839 -0.122; C -1.747 -2.631 1.616; H -2.080 -3.643 1.799; C -2.144 -1.469 2.412; H -2.809 -1.504 3.264; C -1.552 -0.366 1.917; H -1.634 0.650 2.272"}}, {"species": "H", "spin_in_ωB97M-V": "doublet"}, {"species": "cyclo[C(CH2)CHCCHCH]", "spin_in_ωB97M-V": "doublet", "in_PBE0-D3(BJ)": {"bond_lengths_Å": {"C–H": [1.08], "C–C": [1.33, 1.35, 1.45, 1.47]}, "atoms_Å": "C 0.000 0.000 0.000; H 0.514 0.588 -0.750; H 0.422 -0.965 0.255; C -1.113 0.442 0.591; C -1.794 1.725 0.343; H -1.473 2.477 -0.359; C -2.846 1.713 1.165; C -2.940 0.505 1.967; H -3.706 0.283 2.694; C -1.889 -0.266 1.618; H -1.634 -1.241 2.010"}}], "relaxed_again_in_plane_waves": {"method": "From the same search, relaxed in rev-vdW-DF2 with the spin held, and with vibrations by finite differences. Its entropy is harmonic, at 1 bar, with softer modes raised to 50 cm⁻¹.", "species": [{"species": "cyclo[C(CH2)CHCHCHCH]", "in_rev-vdW-DF2": {"spin": "singlet", "entropy_at_298_K_J_per_mol_K": 295, "wavenumbers_cm⁻¹_(imaginary_as_negative)": "200 334 472 618 664 666 750 762 787 892 894 906 928 938 988 1067 1070 1219 1297 1330 1409 1480 1560 1646 3051 3113 3123 3138 3140 3145"}}]}, "run_times": ["search over shapes, conformers and spins, with the learned potential OrbMol-v2, 3 runs (11 to 12 atoms): 23 to 30 s each on 4 vCPUs (AMD EPYC).", "rev-vdW-DF2 relaxations and vibrations in plane waves, in the DFT code (12 atoms): 626 s on 8 vCPUs (AMD EPYC).", "single points in four functionals in plane waves, in the DFT code, 5 runs (1 to 12 atoms): 71 to 133 s each on 8 vCPUs (AMD EPYC).", "PBE0-D3(BJ) relaxations and vibrations, in the DFT code, 4 runs (1 to 12 atoms): 3 to 75 s each on 4 vCPUs (AMD EPYC).", "single points in four functionals, with PBE0's charges and bond orders, in the DFT code, 4 runs (1 to 12 atoms): 4 to 98 s each on 4 vCPUs (AMD EPYC).", "survey of the ways to fall apart, with the learned potential OrbMol-v2 (12 atoms): 19 s on 4 vCPUs (AMD EPYC).", "CCSD(T) in a triple-zeta basis, and MP2 in a quadruple-zeta one, in the DFT code, 3 runs (11 to 12 atoms): 19 to 164 s each on 16 vCPUs (AMD EPYC).", "CCSD(T) in a triple-zeta basis, and MP2 in a quadruple-zeta one, in the DFT code (1 atoms): 2 s on 4 vCPUs (AMD EPYC)."]}